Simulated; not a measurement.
{"material": "amorphous Zn₅₇In₂₉Mg₈Ga₆ oxide", "family": "amorphous oxide semiconductors", "design": {"base": "Zn", "second": "Ga", "second_percent": 6, "third": "In", "third_percent": 29, "fourth": "Mg", "fourth_percent": 8}, "nominal_atomic_percent": {"Ga": 2.76, "In": 13.33, "Mg": 3.68, "O": 54.02, "Zn": 26.21}, "method": "One cell of this glass, which learned potentials quenched from the melt and DFT then relaxed. One cell's values scatter about the glass's. Springs kept the hot anions from pairing. So fast a quench leaves more disorder than a real glass has, and the composition may really crystallise or unmix. VASP then calculated the cells in r²SCAN+rVV10 at one k-point, without spin. A cell counts as relaxed if no force is over 0.15 eV/Å. A learned potential proposes how the ions follow a strain or a field, and directions in which it slides are pinned. That can leave one cell's modulus a fifth too high. The moduli are Voigt's averages, an upper bound. Neighbours are counted within 1.32 times the cation's usual distance to its three nearest anions, and their means are over the cations. The mean bond length averages each kind of bond's median. The formation energy is from the elements' crystals and molecules, whose runs had their own cutoff and k-meshes, with no correction. The electrons' responses are plain r²SCAN's. The spectrum is of independent electrons on a finer mesh, with the empty bands raised by HSE06's shift. Tauc's line is fitted where α is 30,000 to 200,000 per cm, and no gap is given where it ends well below the cells' lowest transitions. The index is at 633 nm, from ε∞ in a finite field, with that spectrum's dispersion.", "check_against_measurements": {"summary": "Against measurements on dense films and bulk glasses of oxides and oxynitrides, this method's mean error, and its root-mean-square error in a change, were: density 1% low and 5% (45 cases); Young's modulus 18% low and 21% (29 cases); index 1% high and 3% (34 cases); dielectric constant κ 3% low and 37% (76 cases); Tauc gap 13% low and 23% (31 cases, and 1 with no value). Over amorphous materials of all sorts, they were 1% high and 2% for 50 bond lengths, and 1% high and 13% for 53 coordination numbers. No formation energy or thermal conductivity was compared.", "properties": {"density": {"bar": "met", "least_change_taken_as_resolved": "12%"}, "Young's modulus": {"bar": "missed, with an error in a change of 21% (23% among films), against a bar of 11% and 64% for predicting no change", "least_change_taken_as_resolved": "26%"}, "refractive index": {"bar": "missed, with an error in a change of 4.1% among films, against a bar of 3.5% and 19% for predicting no change", "least_change_taken_as_resolved": "7%"}, "dielectric constant κ": {"bar": "missed, with an error in a change of 37% (45% among films), against a bar of 15% and 90% for predicting no change", "least_change_taken_as_resolved": "57%"}, "mean bond length": {"bar": "missed, with an error in a change of 2.7% among films, against a bar of 2% and 22% for predicting no change", "least_change_taken_as_resolved": "4%"}, "mean coordination number": {"bar": "missed, with an error in a change of 13% (15% among films), against a bar of 10% and 69% for predicting no change", "least_change_taken_as_resolved": "17%"}}}, "atoms_in_the_cell": {"Ga": 3, "In": 13, "Mg": 4, "O": 54, "Zn": 26}, "density_g_per_cm3": 5.928, "youngs_modulus_gpa": 106.328, "mean_coordination": 4.674, "mean_bond_length_angstrom": 2.044, "formation_energy_ev_per_atom": -1.762, "bulk_modulus_gpa": 118.547, "shear_modulus_gpa": 39.366, "failures": [], "structure_from_the_learned_potential": {"cubic_cell_side_angstrom": 10.722, "positions_angstrom": {"Ga": [[4.687, 8.558, 4.841], [8.352, 9.019, 10.47], [10.684, 8.068, 8.412]], "In": [[9.715, 1.482, 9.676], [7.649, 8.568, 6.962], [4.818, 2.098, 0.953], [5.564, 9.555, 1.409], [8.843, 6.134, 1.577], [6.238, 5.72, 6.575], [1.931, 6.364, 9.79], [1.039, 8.524, 4.679], [2.69, 5.831, 6.004], [1.304, 5.637, 3.012], [9.178, 5.838, 4.863], [1.788, 2.619, 8.555], [6.292, 0.63, 6.082]], "Mg": [[2.253, 9.963, 10.162], [8.321, 5.805, 8.643], [8.207, 9.017, 3.698], [8.674, 2.861, 6.914]], "O": [[3.65, 9.48, 8.722], [3.101, 1.305, 1.956], [2.095, 4.302, 9.942], [6.835, 2.587, 1.957], [0.994, 10.384, 1.144], [1.771, 3.92, 6.716], [1.659, 7.776, 2.572], [0.309, 5.691, 1.162], [7.428, 4.326, 7.624], [2.561, 1.174, 7.0], [9.412, 1.334, 3.054], [0.524, 6.436, 4.857], [5.205, 1.885, 7.487], [4.388, 4.87, 6.755], [4.006, 3.823, 1.95], [6.35, 6.808, 8.614], [6.393, 10.013, 7.889], [3.154, 5.566, 3.975], [3.563, 9.267, 0.987], [0.694, 9.016, 6.952], [4.996, 7.959, 3.076], [6.632, 5.887, 1.383], [1.104, 8.297, 9.932], [8.462, 0.14, 0.033], [10.067, 9.406, 3.929], [2.225, 6.771, 7.796], [7.983, 1.796, 8.513], [10.477, 3.291, 8.69], [3.811, 6.487, 0.191], [7.858, 9.987, 5.458], [7.079, 10.105, 2.595], [3.051, 1.567, 9.951], [5.499, 3.632, 10.237], [8.599, 4.914, 10.504], [10.652, 2.51, 0.656], [0.737, 0.547, 9.074], [8.974, 8.741, 8.724], [9.292, 8.106, 0.99], [8.19, 7.087, 3.502], [10.379, 6.242, 8.681], [6.319, 4.922, 4.435], [3.888, 2.546, 4.639], [7.572, 2.116, 5.318], [9.771, 4.2, 5.954], [5.598, 0.474, 0.031], [1.833, 10.492, 4.09], [8.369, 6.664, 6.642], [10.328, 1.496, 6.174], [4.745, 10.377, 5.094], [8.937, 4.491, 3.056], [5.904, 7.714, 5.899], [3.007, 8.06, 5.486], [6.539, 8.539, 10.576], [0.986, 3.51, 3.532]], "Zn": [[5.842, 6.579, 10.497], [7.38, 3.321, 3.777], [7.891, 0.926, 1.829], [7.073, 4.056, 0.676], [4.606, 4.285, 3.811], [9.089, 0.718, 4.918], [2.652, 10.17, 2.394], [0.454, 8.405, 1.145], [3.818, 4.516, 0.137], [10.101, 3.059, 2.466], [0.71, 0.256, 7.12], [2.685, 8.596, 7.35], [1.627, 1.573, 0.647], [2.688, 2.772, 3.099], [3.142, 0.745, 5.123], [0.092, 0.047, 2.819], [5.382, 8.571, 8.82], [3.894, 3.049, 6.502], [3.476, 7.445, 1.88], [6.89, 0.479, 9.374], [6.308, 3.126, 8.562], [4.009, 0.652, 8.415], [6.317, 6.485, 3.232], [0.121, 4.875, 7.434], [10.551, 4.323, 10.466], [0.542, 3.019, 5.382]]}}, "structure_relaxed_by_dft": {"cubic_cell_side_angstrom": 10.692, "positions_angstrom": {"Ga": [[4.672, 8.539, 4.818], [8.324, 8.989, 10.445], [10.652, 8.036, 8.38]], "In": [[9.689, 1.477, 9.656], [7.618, 8.541, 6.951], [4.799, 2.086, 0.941], [5.538, 9.522, 1.41], [8.814, 6.113, 1.573], [6.234, 5.698, 6.553], [1.923, 6.352, 9.761], [1.022, 8.505, 4.668], [2.68, 5.826, 5.984], [1.305, 5.616, 3.004], [9.151, 5.82, 4.851], [1.779, 2.61, 8.52], [6.274, 0.635, 6.06]], "Mg": [[2.225, 9.932, 10.137], [8.305, 5.785, 8.622], [8.17, 8.99, 3.704], [8.665, 2.85, 6.901]], "O": [[3.621, 9.458, 8.707], [3.111, 1.284, 1.962], [2.068, 4.288, 9.902], [6.795, 2.57, 1.957], [0.99, 10.358, 1.14], [1.781, 3.909, 6.691], [1.653, 7.755, 2.579], [0.319, 5.692, 1.156], [7.421, 4.314, 7.602], [2.554, 1.171, 6.988], [9.379, 1.342, 3.051], [0.533, 6.412, 4.855], [5.194, 1.882, 7.464], [4.376, 4.877, 6.751], [3.982, 3.811, 1.943], [6.325, 6.791, 8.578], [6.349, 9.978, 7.859], [3.154, 5.557, 3.957], [3.544, 9.233, 0.971], [0.676, 8.985, 6.909], [4.979, 7.943, 3.048], [6.607, 5.865, 1.389], [1.093, 8.275, 9.905], [8.443, 0.142, 0.038], [10.027, 9.383, 3.908], [2.202, 6.765, 7.77], [7.964, 1.781, 8.482], [10.437, 3.269, 8.647], [3.797, 6.468, 0.174], [7.836, 9.96, 5.451], [7.047, 10.076, 2.603], [3.057, 1.591, 9.928], [5.48, 3.621, 10.21], [8.571, 4.897, 10.473], [10.628, 2.509, 0.644], [0.743, 0.536, 9.059], [8.941, 8.716, 8.697], [9.261, 8.072, 0.993], [8.178, 7.069, 3.491], [10.355, 6.205, 8.68], [6.32, 4.909, 4.43], [3.908, 2.539, 4.621], [7.554, 2.116, 5.315], [9.746, 4.187, 5.93], [5.578, 0.459, 0.025], [1.815, 10.47, 4.084], [8.372, 6.651, 6.636], [10.298, 1.496, 6.163], [4.733, 10.358, 5.061], [8.917, 4.484, 3.04], [5.912, 7.678, 5.843], [2.992, 8.041, 5.466], [6.512, 8.501, 10.554], [0.988, 3.5, 3.511]], "Zn": [[5.83, 6.535, 10.46], [7.368, 3.3, 3.77], [7.868, 0.92, 1.828], [7.054, 4.035, 0.685], [4.612, 4.283, 3.783], [9.071, 0.705, 4.907], [2.651, 10.124, 2.396], [0.447, 8.377, 1.151], [3.793, 4.498, 0.133], [10.067, 3.053, 2.445], [0.702, 0.248, 7.103], [2.675, 8.592, 7.319], [1.631, 1.575, 0.655], [2.682, 2.752, 3.099], [3.127, 0.753, 5.115], [0.091, 0.063, 2.807], [5.344, 8.548, 8.817], [3.901, 3.054, 6.481], [3.461, 7.409, 1.87], [6.869, 0.468, 9.339], [6.3, 3.118, 8.542], [4.009, 0.654, 8.403], [6.299, 6.48, 3.232], [0.127, 4.867, 7.4], [10.53, 4.322, 10.419], [0.545, 3.008, 5.358]]}}, "run_times": ["melt and quench on the learned potential PET-MAD-S 1.6 (with VASP's single points, to correct its pressure), 6 runs (98 to 100 atoms): 2,274 to 5,004 s each on 16 vCPUs (AMD EPYC, Intel Xeon).", "r²SCAN+rVV10 relaxation in VASP, 6 runs (98 to 100 atoms): 907 to 3,285 s each on 16 vCPUs (AMD EPYC, Intel Xeon).", "r²SCAN response to a field in VASP, 4 runs (98 to 100 atoms): 2,027 to 5,113 s each on 16 vCPUs (AMD EPYC).", "r²SCAN+rVV10 force constants in VASP, 4 runs (98 to 100 atoms): 1,663 to 2,110 s each on 16 vCPUs (AMD EPYC, Intel Xeon).", "r²SCAN+rVV10 elastic constants in VASP, 6 runs (98 to 100 atoms): 2,678 to 4,268 s each on 16 vCPUs (AMD EPYC, Intel Xeon).", "HSE06 levels in VASP, 4 runs (98 to 100 atoms): 226 to 585 s each on 16 vCPUs (AMD EPYC, Intel Xeon).", "r²SCAN optical spectrum in VASP, 4 runs (98 to 100 atoms): 1,125 to 3,265 s each on 16 vCPUs (AMD EPYC, Intel Xeon)."]}